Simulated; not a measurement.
{"series": "Wet etching by H₂SO₅, as an oxidant, with 3 further water molecules: MH with three M′H₃ groups, one of which leaves", "what_changes": "the elements M and M′", "about": "These values are gathered from the members' own records, and the series may have further members that aren't given here. A pair of members is compared in the methods that have both. The methods disagree on it if two put it in opposite orders, each by more than any stated margin, and it's otherwise too close to tell if one is within that margin. Signs are counted likewise. A percentage is null where the mean size is within the margin. Agreement between methods doesn't show that they're right.", "quantities": [{"quantity": "the free-energy barrier at 25 °C, in kJ/mol, as the largest rise from the separate reactants, their complex or an intermediate", "methods_and_checks": ["Each cluster is a free molecule, whose name gives the bond that breaks after a dash, or as atoms 1 and 2 of its SMILES, and one step's rate isn't a film's etch rate. The functionals' values are def2-TZVPD single points by PySCF 2.15.1, in SMD water unless another continuum is named, on B3LYP-D4's structures, which a learned potential proposed, and with B3LYP-D4's vibrations. Any CCSD(T) is Psi4 1.11's DLPNO, with MP2's correction to the basis limit and ωB97M-V's solvation. The separate reactants are the cluster alone, and the etchant with its waters, each at 1 mol/L but for water, which is pure. Every method's barrier is along the path whose top is the lowest found by ωB97M-V, though it may start from a minimum beside that path, and every method's highest free energy is on that same path, which needn't be the lowest by the other methods. These calculations missed their check against measurements. ωB97M-V's barriers are 13 kJ/mol (17%) off on average for molecules in water, and order 49 of 53 clearly different pairs rightly, but its differences are about as far off as the measured ones are large. Against films' etch rates it's 27 kJ/mol (30%) off for Si, Ge and their compounds, and 44 (54%) too low for metals' oxides. It orders only 24 of 35 clear pairs of films rightly, and wrongly makes nitride faster than silica in dilute HF, and Ge slower than Si in H₂O₂.", "In our oxidations by peroxides, ωB97M-V is on average 14 kJ/mol (about 12% of the barrier) above CCSD(T) at 100 highest saddles whose O–O is over 1.7 Å, by up to 49, but on average level with it at 292 shorter ones. So a barrier with a long O–O is probably too high, and its choice between two mechanisms with unlike O–O lengths is unreliable.", "The products' complex is the lowest oxidised form that was found, which may lie further steps beyond the last saddle.", "The etchant's parts start together, and the cost of bringing them together from a dilute bath is left out."], "members": [{"member": "SiH(SiH₃)₂–SiH₃", "note": "Oxidation in one step. Its zero leaves out the coming together of HSO₅⁻ and H₃O⁺ from a dilute bath, whose free energy is +20 kJ/mol by ωB97M-V at 1 mol/L, from three waters round each.", "ωB97M-V": 136.0, "PBE0-D3(BJ)": 114.6, "r²SCAN-D4": 81.7, "LC-ωPBE-D3(BJ)": 155.6, "ωB97M-V in C-PCM": 143.9}, {"member": "SiH(GeH₃)₂–GeH₃", "note": "Oxidation in one step. Its zero leaves out the coming together of HSO₅⁻ and H₃O⁺ from a dilute bath, whose free energy is +20 kJ/mol by ωB97M-V at 1 mol/L, from three waters round each. Its record lists a doubt.", "ωB97M-V": 142.8, "PBE0-D3(BJ)": 127.4, "LC-ωPBE-D3(BJ)": 159.2, "ωB97M-V in C-PCM": 163.6}, {"member": "GeH(SiH₃)₂–SiH₃", "note": "Oxidation in one step. Its zero leaves out the coming together of HSO₅⁻ and H₃O⁺ from a dilute bath, whose free energy is +20 kJ/mol by ωB97M-V at 1 mol/L, from three waters round each.", "ωB97M-V": 134.3, "PBE0-D3(BJ)": 106.8, "r²SCAN-D4": 74.9, "LC-ωPBE-D3(BJ)": 151.2, "ωB97M-V in C-PCM": 141.6}, {"member": "GeH(GeH₃)₂–GeH₃", "note": "Oxidation in one step. Its zero leaves out the coming together of HSO₅⁻ and H₃O⁺ from a dilute bath, whose free energy is +20 kJ/mol by ωB97M-V at 1 mol/L, from three waters round each. Its record lists a doubt.", "ωB97M-V": 143.5, "PBE0-D3(BJ)": 116.1, "r²SCAN-D4": 83.2, "LC-ωPBE-D3(BJ)": 165.1, "ωB97M-V in C-PCM": 162.7}]}, {"quantity": "the path's highest free energy above the separate reactants at 25 °C, in kJ/mol", "methods_and_checks": ["Each cluster is a free molecule, whose name gives the bond that breaks after a dash, or as atoms 1 and 2 of its SMILES, and one step's rate isn't a film's etch rate. The functionals' values are def2-TZVPD single points by PySCF 2.15.1, in SMD water unless another continuum is named, on B3LYP-D4's structures, which a learned potential proposed, and with B3LYP-D4's vibrations. Any CCSD(T) is Psi4 1.11's DLPNO, with MP2's correction to the basis limit and ωB97M-V's solvation. The separate reactants are the cluster alone, and the etchant with its waters, each at 1 mol/L but for water, which is pure. Every method's barrier is along the path whose top is the lowest found by ωB97M-V, though it may start from a minimum beside that path, and every method's highest free energy is on that same path, which needn't be the lowest by the other methods. These calculations missed their check against measurements. ωB97M-V's barriers are 13 kJ/mol (17%) off on average for molecules in water, and order 49 of 53 clearly different pairs rightly, but its differences are about as far off as the measured ones are large. Against films' etch rates it's 27 kJ/mol (30%) off for Si, Ge and their compounds, and 44 (54%) too low for metals' oxides. It orders only 24 of 35 clear pairs of films rightly, and wrongly makes nitride faster than silica in dilute HF, and Ge slower than Si in H₂O₂.", "In our oxidations by peroxides, ωB97M-V is on average 14 kJ/mol (about 12% of the barrier) above CCSD(T) at 100 highest saddles whose O–O is over 1.7 Å, by up to 49, but on average level with it at 292 shorter ones. So a barrier with a long O–O is probably too high, and its choice between two mechanisms with unlike O–O lengths is unreliable.", "The products' complex is the lowest oxidised form that was found, which may lie further steps beyond the last saddle.", "The etchant's parts start together, and the cost of bringing them together from a dilute bath is left out."], "members": [{"member": "SiH(SiH₃)₂–SiH₃", "ωB97M-V": 136.0, "PBE0-D3(BJ)": 114.6, "r²SCAN-D4": 81.7, "LC-ωPBE-D3(BJ)": 155.6, "ωB97M-V in C-PCM": 143.9}, {"member": "SiH(GeH₃)₂–GeH₃", "ωB97M-V": 142.8, "PBE0-D3(BJ)": 127.4, "LC-ωPBE-D3(BJ)": 159.2, "ωB97M-V in C-PCM": 163.6}, {"member": "GeH(SiH₃)₂–SiH₃", "ωB97M-V": 134.3, "PBE0-D3(BJ)": 106.8, "r²SCAN-D4": 74.9, "LC-ωPBE-D3(BJ)": 151.2, "ωB97M-V in C-PCM": 141.6}, {"member": "GeH(GeH₃)₂–GeH₃", "ωB97M-V": 143.5, "PBE0-D3(BJ)": 116.1, "r²SCAN-D4": 83.2, "LC-ωPBE-D3(BJ)": 165.1, "ωB97M-V in C-PCM": 162.7}]}, {"quantity": "the free energy of the whole reaction with the neutral reagent, between separate molecules with no explicit water at 25 °C, in kJ/mol", "methods_and_checks": ["Each cluster is a free molecule, whose name gives the bond that breaks after a dash, or as atoms 1 and 2 of its SMILES, and one step's rate isn't a film's etch rate. The functionals' values are def2-TZVPD single points by PySCF 2.15.1, in SMD water unless another continuum is named, on B3LYP-D4's structures, which a learned potential proposed, and with B3LYP-D4's vibrations. Any CCSD(T) is Psi4 1.11's DLPNO, with MP2's correction to the basis limit and ωB97M-V's solvation. The separate reactants are the cluster alone, and the etchant with its waters, each at 1 mol/L but for water, which is pure.", "Against eight measured equilibria, ωB97M-V's net reactions are 28 kJ/mol (109%) too favourable for the four in which HF replaces a borate's OH, and 6 (47%) off on average for the rest."], "members": [{"member": "SiH(SiH₃)₂–SiH₃", "ωB97M-V": -500.1, "PBE0-D3(BJ)": -473.7, "r²SCAN-D4": -479.2, "LC-ωPBE-D3(BJ)": -492.9, "CCSD(T)": -505.6, "ωB97M-V in C-PCM": -501.2}, {"member": "SiH(GeH₃)₂–GeH₃", "ωB97M-V": -430.3, "PBE0-D3(BJ)": -408.7, "r²SCAN-D4": -412.4, "LC-ωPBE-D3(BJ)": -427.5, "CCSD(T)": -434.3, "ωB97M-V in C-PCM": -426.7}, {"member": "GeH(SiH₃)₂–SiH₃", "ωB97M-V": -432.8, "PBE0-D3(BJ)": -411.6, "r²SCAN-D4": -414.9, "LC-ωPBE-D3(BJ)": -429.3, "CCSD(T)": -435.5, "ωB97M-V in C-PCM": -430.7}, {"member": "GeH(GeH₃)₂–GeH₃", "ωB97M-V": -357.6, "PBE0-D3(BJ)": -341.2, "r²SCAN-D4": -343.5, "LC-ωPBE-D3(BJ)": -358.9, "CCSD(T)": -360.7, "ωB97M-V in C-PCM": -349.6}], "agreement": {"margin": 4.0, "all methods": {"on_each_member's_sign": {"agree": 4, "disagree": 0}, "on_each_pair's_order": {"agree": 5, "disagree": 0, "too_close_to_tell": 1}}, "PBE0-D3(BJ) against ωB97M-V": {"on_each_member's_sign": {"agree": 4, "disagree": 0}, "on_each_pair's_order": {"agree": 5, "disagree": 0, "too_close_to_tell": 1}, "mean_difference": 21.4, "mean_absolute_difference_as_percent_of_the_mean_size": 5.0, "mean_absolute_difference_in_changes_between_members_as_percent_of_their_mean_size": 7.1}, "r²SCAN-D4 against ωB97M-V": {"on_each_member's_sign": {"agree": 4, "disagree": 0}, "on_each_pair's_order": {"agree": 5, "disagree": 0, "too_close_to_tell": 1}, "mean_difference": 17.7, "mean_absolute_difference_as_percent_of_the_mean_size": 4.1, "mean_absolute_difference_in_changes_between_members_as_percent_of_their_mean_size": 4.7}, "LC-ωPBE-D3(BJ) against ωB97M-V": {"on_each_member's_sign": {"agree": 4, "disagree": 0}, "on_each_pair's_order": {"agree": 5, "disagree": 0, "too_close_to_tell": 1}, "mean_difference": 3.05, "mean_absolute_difference_as_percent_of_the_mean_size": 0.9, "mean_absolute_difference_in_changes_between_members_as_percent_of_their_mean_size": 6.1}, "CCSD(T) against ωB97M-V": {"on_each_member's_sign": {"agree": 4, "disagree": 0}, "on_each_pair's_order": {"agree": 5, "disagree": 0, "too_close_to_tell": 1}, "mean_difference": -3.82, "mean_absolute_difference_as_percent_of_the_mean_size": 0.9, "mean_absolute_difference_in_changes_between_members_as_percent_of_their_mean_size": 2.2}, "ωB97M-V in C-PCM against ωB97M-V": {"on_each_member's_sign": {"agree": 4, "disagree": 0}, "on_each_pair's_order": {"agree": 5, "disagree": 0, "too_close_to_tell": 1}, "mean_difference": 3.15, "mean_absolute_difference_as_percent_of_the_mean_size": 0.9, "mean_absolute_difference_in_changes_between_members_as_percent_of_their_mean_size": 6.7}}}]}